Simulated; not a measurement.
{"material": "amorphous La₀.₈Be₀.₂O₁.₄ on GaN", "family": "amorphous insulators on GaN and silicon carbide", "design": {"channel": "GaN", "host": "La", "guest": "Be", "share": 0.2, "nitrogen": 0}, "what": "one periodic stack of amorphous La₀.₈Be₀.₂O₁.₄ and GaN(0001), with two interfaces", "formula": "Be9Ga120La36H18N120O72", "method": "Quenched from the melt with the learned potential PET-MAD, and partly relaxed in r²SCAN with the channel's inner planes held. The barriers use this stack's line-up, HSE06 edges for the channel, and dielectric-dependent PBE0 edges for the vibrating glass. The channel is two mirrored halves, whose backs are capped with hydrogen and face each other across a gap.", "check_against_measurements": {"summary": "Barriers for holes were compared with 18 photoemission values from three groups, mostly of simple oxides on GaN. A change of insulator within one group's values was 0.63 eV off, against 1.03 eV for predicting no change, but among the metal oxides alone it was hardly better than predicting no change. Barriers for electrons failed the same check (1.6 eV off, no better than no change), and oxynitrides, the interface's own dipole and the other properties are unchecked.", "properties": {"barrier for holes": {"bar": "missed, with an error in a change of 0.63 eV, where 0.5 was allowed and predicting no change gives 1.03", "least_change_taken_as_resolved": "0.65 eV"}}, "failed": {"barrier for electrons": "an error in a change of 1.63 eV, against a bar of 0.50 and 1.60 for predicting no change"}}, "known_limit": "Against 12 measured cases on GaN and SiC, ten of this method's conduction edges were within about 0.8 eV, as often high as low. MgO's was about 3 eV too low, and that of an oxide of Al and Ti 1.5 eV too high. So a change in the barrier for electrons between insulators was no better than predicting none.", "caveats": ["By our own rule, a cell is partly crystallised if its cations' strongest Bragg peak is over half a perfect crystal's. Glassy ones have 0.15 to 0.4 of it, and some lie between.", "The hybrid's gaps of these glasses can miss those of real films by about 2 eV either way. Silica's is 9.9 eV against a measured 8.9 (Afanas'ev and Stesmans, 2000), and MgO's barriers on GaN are 2.3 eV for holes and 0.1 for electrons, against a measured 1.2 and 2.8 (Supardan and colleagues, 2019)."], "against_photoemission": "This very pair wasn't compared. In the check's La₂O₃ on GaN, the barrier for holes is 0.97 eV below one group's measured value. This design may miss by another amount.", "quench_ps": 13.8, "partly_crystallised": false, "strongest_bragg_peak_of_the_cations": 0.336, "barriers_ev": {"electrons": 1.936, "holes": 0.146}, "r2scan_gap_at_one_k_point_ev": 2.101, "largest_force_left_ev_angstrom": 0.383, "structure_from_learned_potential": {"lattice_angstrom": [[9.567, 5.524, 0.0], [-9.567, 5.524, 0.0], [0.0, 0.0, 48.043]], "sites_fractional": [["Ga", 0.009, 0.5002, 0.5839], ["Ga", 0.1635, 0.8323, 0.581], ["Ga", 0.9981, 0.994, 0.5845], ["Ga", 0.166, 0.3323, 0.582], ["Ga", 0.3372, 0.6723, 0.5717], ["Ga", 0.3331, 0.1657, 0.5827], ["Ga", 0.4994, 0.5008, 0.5851], ["Ga", 0.6659, 0.8318, 0.5862], ["Ga", 0.4988, 0.0001, 0.584], ["Ga", 0.6729, 0.3381, 0.5866], ["Ga", 0.8365, 0.6689, 0.5841], ["Ga", 0.8337, 0.1639, 0.5865], ["N", 0.1675, 0.6684, 0.5685], ["N", 0.3336, 0.9988, 0.5691], ["N", 0.1651, 0.1642, 0.5707], ["N", 0.3341, 0.5013, 0.5692], ["N", 0.5058, 0.8388, 0.5694], ["N", 0.503, 0.3355, 0.5719], ["N", 0.6672, 0.666, 0.5715], ["N", 0.8321, 0.997, 0.5716], ["N", 0.6678, 0.168, 0.5725], ["N", 0.8398, 0.5019, 0.5717], ["N", 0.9985, 0.832, 0.5691], ["N", 0.9975, 0.33, 0.5705], ["Ga", 0.1633, 0.6665, 0.5278], ["Ga", 0.3339, 0.0002, 0.5293], ["Ga", 0.1659, 0.1651, 0.5298], ["Ga", 0.3338, 0.4968, 0.5282], ["Ga", 0.5051, 0.8382, 0.5284], ["Ga", 0.5013, 0.3337, 0.5306], ["Ga", 0.667, 0.667, 0.5306], ["Ga", 0.8335, 1.0, 0.5308], ["Ga", 0.6678, 0.1679, 0.531], ["Ga", 0.8335, 0.5001, 0.5306], ["Ga", 0.9989, 0.8334, 0.5292], ["Ga", 0.9986, 0.3322, 0.53], ["N", 0.0, 0.5, 0.5166], ["N", 0.1667, 0.8333, 0.5166], ["N", 0.0, 0.0, 0.5166], ["N", 0.1667, 0.3333, 0.5166], ["N", 0.3333, 0.6667, 0.5166], ["N", 0.3333, 0.1667, 0.5166], ["N", 0.5, 0.5, 0.5166], ["N", 0.6667, 0.8333, 0.5166], ["N", 0.5, 0.0, 0.5166], ["N", 0.6667, 0.3333, 0.5166], ["N", 0.8333, 0.6667, 0.5166], ["N", 0.8333, 0.1667, 0.5166], ["Ga", 0.0, 0.5, 0.4759], ["Ga", 0.1667, 0.8333, 0.4759], ["Ga", 0.0, 0.0, 0.4759], ["Ga", 0.1667, 0.3333, 0.4759], ["Ga", 0.3333, 0.6667, 0.4759], ["Ga", 0.3333, 0.1667, 0.4759], ["Ga", 0.5, 0.5, 0.4759], ["Ga", 0.6667, 0.8333, 0.4759], ["Ga", 0.5, 0.0, 0.4759], ["Ga", 0.6667, 0.3333, 0.4759], ["Ga", 0.8333, 0.6667, 0.4759], ["Ga", 0.8333, 0.1667, 0.4759], ["N", 0.1667, 0.6667, 0.4626], ["N", 0.3333, 1.0, 0.4626], ["N", 0.1667, 0.1667, 0.4626], ["N", 0.3333, 0.5, 0.4626], ["N", 0.5, 0.8333, 0.4626], ["N", 0.5, 0.3333, 0.4626], ["N", 0.6667, 0.6667, 0.4626], ["N", 0.8333, 1.0, 0.4626], ["N", 0.6667, 0.1667, 0.4626], ["N", 0.8333, 0.5, 0.4626], ["N", 0.0, 0.8333, 0.4626], ["N", 1.0, 0.3333, 0.4626], ["Ga", 0.1667, 0.6667, 0.4218], ["Ga", 0.3333, 1.0, 0.4218], ["Ga", 0.1667, 0.1667, 0.4218], ["Ga", 0.3333, 0.5, 0.4218], ["Ga", 0.5, 0.8333, 0.4218], ["Ga", 0.5, 0.3333, 0.4218], ["Ga", 0.6667, 0.6667, 0.4218], ["Ga", 0.8333, 1.0, 0.4218], ["Ga", 0.6667, 0.1667, 0.4218], ["Ga", 0.8333, 0.5, 0.4218], ["Ga", 0.0, 0.8333, 0.4218], ["Ga", 1.0, 0.3333, 0.4218], ["N", 0.0, 0.5, 0.4085], ["N", 0.1667, 0.8333, 0.4085], ["N", 0.0, 0.0, 0.4085], ["N", 0.1667, 0.3333, 0.4085], ["N", 0.3333, 0.6667, 0.4085], ["N", 0.3333, 0.1667, 0.4085], ["N", 0.5, 0.5, 0.4085], ["N", 0.6667, 0.8333, 0.4085], ["N", 0.5, 0.0, 0.4085], ["N", 0.6667, 0.3333, 0.4085], ["N", 0.8333, 0.6667, 0.4085], ["N", 0.8333, 0.1667, 0.4085], ["Ga", 0.0, 0.5, 0.3678], ["Ga", 0.1667, 0.8333, 0.3678], ["Ga", 0.0, 0.0, 0.3678], ["Ga", 0.1667, 0.3333, 0.3678], ["Ga", 0.3333, 0.6667, 0.3678], ["Ga", 0.3333, 0.1667, 0.3678], ["Ga", 0.5, 0.5, 0.3678], ["Ga", 0.6667, 0.8333, 0.3678], ["Ga", 0.5, 0.0, 0.3678], ["Ga", 0.6667, 0.3333, 0.3678], ["Ga", 0.8333, 0.6667, 0.3678], ["Ga", 0.8333, 0.1667, 0.3678], ["N", 0.1667, 0.6667, 0.3545], ["N", 0.3333, 1.0, 0.3545], ["N", 0.1667, 0.1667, 0.3545], ["N", 0.3333, 0.5, 0.3545], ["N", 0.5, 0.8333, 0.3545], ["N", 0.5, 0.3333, 0.3545], ["N", 0.6667, 0.6667, 0.3545], ["N", 0.8333, 1.0, 0.3545], ["N", 0.6667, 0.1667, 0.3545], ["N", 0.8333, 0.5, 0.3545], ["N", 0.0, 0.8333, 0.3545], ["N", 1.0, 0.3333, 0.3545], ["H", 0.3333, 1.0, 0.3332], ["H", 0.1667, 0.1667, 0.3332], ["H", 0.3333, 0.5, 0.3332], ["H", 0.5, 0.8333, 0.3332], ["H", 0.6667, 0.6667, 0.3332], ["H", 0.6667, 0.1667, 0.3332], ["H", 0.8333, 0.5, 0.3332], ["H", 0.0, 0.8333, 0.3332], ["H", 1.0, 0.3333, 0.3332], ["Ga", 0.003, 0.4992, 0.9973], ["Ga", 0.1685, 0.8313, 0.9974], ["Ga", 0.0033, 0.9974, 0.9999], ["Ga", 0.1644, 0.327, 0.9986], ["Ga", 0.3397, 0.6609, 0.9976], ["Ga", 0.3368, 0.1692, 0.9982], ["Ga", 0.4986, 0.4964, 0.0087], ["Ga", 0.6651, 0.8335, 0.0094], ["Ga", 0.499, 0.0041, 0.0015], ["Ga", 0.6733, 0.3364, 0.0009], ["Ga", 0.8331, 0.6714, 0.9989], ["Ga", 0.8271, 0.1584, 0.0005], ["N", 0.1731, 0.6648, 0.0111], ["N", 0.3311, 0.0005, 0.0128], ["N", 0.1687, 0.1653, 0.013], ["N", 0.3302, 0.4944, 0.0138], ["N", 0.4976, 0.8331, 0.0137], ["N", 0.5029, 0.3321, 0.0141], ["N", 0.665, 0.6654, 0.0149], ["N", 0.8359, 0.9971, 0.0145], ["N", 0.6674, 0.1672, 0.0144], ["N", 0.8396, 0.507, 0.0127], ["N", 0.0024, 0.8307, 0.0129], ["N", 0.9968, 0.3281, 0.0118], ["Ga", 0.1668, 0.6666, 0.0527], ["Ga", 0.3317, 0.9997, 0.0536], ["Ga", 0.1676, 0.1669, 0.0536], ["Ga", 0.3302, 0.4994, 0.0549], ["Ga", 0.4967, 0.8331, 0.0551], ["Ga", 0.4999, 0.33, 0.0552], ["Ga", 0.6686, 0.6661, 0.0564], ["Ga", 0.8367, 0.0026, 0.0555], ["Ga", 0.6671, 0.1668, 0.0546], ["Ga", 0.8353, 0.5013, 0.0535], ["Ga", 0.0012, 0.8331, 0.0536], ["Ga", 0.9998, 0.3335, 0.0532], ["N", 0.0, 0.5, 0.0674], ["N", 0.1667, 0.8333, 0.0674], ["N", 0.0, 0.0, 0.0674], ["N", 0.1667, 0.3333, 0.0674], ["N", 0.3333, 0.6667, 0.0674], ["N", 0.3333, 0.1667, 0.0674], ["N", 0.5, 0.5, 0.0674], ["N", 0.6667, 0.8333, 0.0674], ["N", 0.5, 0.0, 0.0674], ["N", 0.6667, 0.3333, 0.0674], ["N", 0.8333, 0.6667, 0.0674], ["N", 0.8333, 0.1667, 0.0674], ["Ga", 0.0, 0.5, 0.1081], ["Ga", 0.1667, 0.8333, 0.1081], ["Ga", 0.0, 0.0, 0.1081], ["Ga", 0.1667, 0.3333, 0.1081], ["Ga", 0.3333, 0.6667, 0.1081], ["Ga", 0.3333, 0.1667, 0.1081], ["Ga", 0.5, 0.5, 0.1081], ["Ga", 0.6667, 0.8333, 0.1081], ["Ga", 0.5, 0.0, 0.1081], ["Ga", 0.6667, 0.3333, 0.1081], ["Ga", 0.8333, 0.6667, 0.1081], ["Ga", 0.8333, 0.1667, 0.1081], ["N", 0.1667, 0.6667, 0.1214], ["N", 0.3333, 1.0, 0.1214], ["N", 0.1667, 0.1667, 0.1214], ["N", 0.3333, 0.5, 0.1214], ["N", 0.5, 0.8333, 0.1214], ["N", 0.5, 0.3333, 0.1214], ["N", 0.6667, 0.6667, 0.1214], ["N", 0.8333, 1.0, 0.1214], ["N", 0.6667, 0.1667, 0.1214], ["N", 0.8333, 0.5, 0.1214], ["N", 0.0, 0.8333, 0.1214], ["N", 1.0, 0.3333, 0.1214], ["Ga", 0.1667, 0.6667, 0.1622], ["Ga", 0.3333, 1.0, 0.1622], ["Ga", 0.1667, 0.1667, 0.1622], ["Ga", 0.3333, 0.5, 0.1622], ["Ga", 0.5, 0.8333, 0.1622], ["Ga", 0.5, 0.3333, 0.1622], ["Ga", 0.6667, 0.6667, 0.1622], ["Ga", 0.8333, 1.0, 0.1622], ["Ga", 0.6667, 0.1667, 0.1622], ["Ga", 0.8333, 0.5, 0.1622], ["Ga", 0.0, 0.8333, 0.1622], ["Ga", 1.0, 0.3333, 0.1622], ["N", 0.0, 0.5, 0.1755], ["N", 0.1667, 0.8333, 0.1755], ["N", 0.0, 0.0, 0.1755], ["N", 0.1667, 0.3333, 0.1755], ["N", 0.3333, 0.6667, 0.1755], ["N", 0.3333, 0.1667, 0.1755], ["N", 0.5, 0.5, 0.1755], ["N", 0.6667, 0.8333, 0.1755], ["N", 0.5, 0.0, 0.1755], ["N", 0.6667, 0.3333, 0.1755], ["N", 0.8333, 0.6667, 0.1755], ["N", 0.8333, 0.1667, 0.1755], ["Ga", 0.0, 0.5, 0.2162], ["Ga", 0.1667, 0.8333, 0.2162], ["Ga", 0.0, 0.0, 0.2162], ["Ga", 0.1667, 0.3333, 0.2162], ["Ga", 0.3333, 0.6667, 0.2162], ["Ga", 0.3333, 0.1667, 0.2162], ["Ga", 0.5, 0.5, 0.2162], ["Ga", 0.6667, 0.8333, 0.2162], ["Ga", 0.5, 0.0, 0.2162], ["Ga", 0.6667, 0.3333, 0.2162], ["Ga", 0.8333, 0.6667, 0.2162], ["Ga", 0.8333, 0.1667, 0.2162], ["N", 0.1667, 0.6667, 0.2296], ["N", 0.3333, 1.0, 0.2296], ["N", 0.1667, 0.1667, 0.2296], ["N", 0.3333, 0.5, 0.2296], ["N", 0.5, 0.8333, 0.2296], ["N", 0.5, 0.3333, 0.2296], ["N", 0.6667, 0.6667, 0.2296], ["N", 0.8333, 1.0, 0.2296], ["N", 0.6667, 0.1667, 0.2296], ["N", 0.8333, 0.5, 0.2296], ["N", 0.0, 0.8333, 0.2296], ["N", 1.0, 0.3333, 0.2296], ["H", 0.3333, 1.0, 0.2508], ["H", 0.1667, 0.1667, 0.2508], ["H", 0.3333, 0.5, 0.2508], ["H", 0.5, 0.8333, 0.2508], ["H", 0.6667, 0.6667, 0.2508], ["H", 0.6667, 0.1667, 0.2508], ["H", 0.8333, 0.5, 0.2508], ["H", 0.0, 0.8333, 0.2508], ["H", 1.0, 0.3333, 0.2508], ["O", 0.1656, 0.8486, 0.6196], ["La", 0.6555, 0.9971, 0.6555], ["O", 0.5999, 0.4354, 0.9138], ["O", 0.3389, 0.1748, 0.8432], ["O", 0.5779, 0.1188, 0.8623], ["O", 0.3942, 0.3105, 0.7954], ["O", 0.8117, 0.9197, 0.739], ["O", 0.6745, 0.3991, 0.8404], ["O", 0.7589, 0.2415, 0.74], ["O", 0.4473, 0.5731, 0.8883], ["O", 0.6246, 0.624, 0.8466], ["O", 0.5098, 0.0082, 0.9633], ["O", 0.9298, 0.6226, 0.8882], ["La", 0.5468, 0.2103, 0.9284], ["La", 0.0357, 0.607, 0.7937], ["La", 0.5282, 0.8394, 0.8062], ["O", 0.2132, 0.729, 0.888], ["O", 0.4296, 0.4738, 0.7406], ["La", 0.5094, 0.4043, 0.8707], ["O", 0.0273, 0.8109, 0.6658], ["O", 0.1809, 0.8396, 0.9589], ["La", 0.2594, 0.5699, 0.8628], ["O", 0.9462, 0.0716, 0.9092], ["O", 0.1842, 0.3527, 0.6197], ["La", 0.6536, 0.6497, 0.6529], ["La", 0.6364, 0.5325, 0.801], ["La", 0.0475, 0.1699, 0.6474], ["La", 0.9128, 0.5411, 0.6491], ["La", 0.2375, 0.956, 0.693], ["O", 0.517, 0.7969, 0.8558], ["O", 0.3907, 0.1559, 0.7241], ["La", 0.3331, 0.9707, 0.8643], ["Be", 0.2992, 0.9158, 0.7951], ["O", 0.0577, 0.1314, 0.7747], ["Be", 0.3114, 0.2667, 0.823], ["O", 0.7994, 0.3195, 0.9111], ["O", 0.1561, 0.8832, 0.7852], ["La", 0.2772, 0.4464, 0.7763], ["O", 0.9696, 0.6157, 0.7469], ["La", 0.2987, 0.574, 0.6353], ["O", 0.5042, 0.8503, 0.7537], ["La", 0.8723, 0.7784, 0.8556], ["O", 0.796, 0.6891, 0.9621], ["Be", 0.6435, 0.0247, 0.9508], ["O", 0.7263, 0.6458, 0.7584], ["O", 0.425, 0.0386, 0.779], ["La", 0.9307, 0.1706, 0.7372], ["La", 0.7886, 0.8753, 0.9351], ["O", 0.7903, 0.1008, 0.9632], ["La", 0.5795, 0.1931, 0.8147], ["O", 0.9114, 0.2234, 0.8607], ["La", 0.1738, 0.0275, 0.9327], ["La", 0.8591, 0.4018, 0.8655], ["O", 0.0868, 0.9529, 0.7273], ["La", 0.2641, 0.1152, 0.7636], ["O", 0.486, 0.6274, 0.7916], ["O", 0.6816, 0.347, 0.9636], ["O", 0.9932, 0.9911, 0.9623], ["O", 0.759, 0.6618, 0.6996], ["Be", 0.5764, 0.7006, 0.8706], ["O", 0.3905, 0.6542, 0.9611], ["O", 0.0686, 0.5301, 0.6208], ["O", 0.8646, 0.6943, 0.6223], ["La", 0.7572, 0.4922, 0.7272], ["La", 0.9769, 0.289, 0.9333], ["O", 0.6301, 0.8079, 0.6826], ["Be", 0.3149, 0.9782, 0.6215], ["O", 0.1435, 0.3651, 0.73], ["O", 0.2536, 0.5128, 0.6776], ["O", 0.4547, 0.9745, 0.6219], ["O", 0.7294, 0.3789, 0.782], ["La", 0.5345, 0.0585, 0.7316], ["O", 0.5279, 0.4316, 0.6773], ["La", 0.4983, 0.2446, 0.6535], ["O", 0.1732, 0.3319, 0.9606], ["La", 0.938, 0.8441, 0.7689], ["O", 0.8817, 0.6938, 0.8096], ["O", 0.0, 0.9712, 0.6228], ["O", 0.9316, 0.9988, 0.8409], ["O", 0.6202, 0.9502, 0.9229], ["La", 0.1175, 0.5613, 0.7183], ["Be", 0.0805, 0.7436, 0.8884], ["La", 0.8383, 0.537, 0.9354], ["O", 0.3632, 0.0009, 0.9121], ["O", 0.2988, 0.813, 0.7212], ["Be", 0.8151, 0.3216, 0.7682], ["O", 0.695, 0.3647, 0.6251], ["Be", 0.3447, 0.7722, 0.7486], ["O", 0.8392, 0.149, 0.6244], ["La", 0.3188, 0.3552, 0.7015], ["O", 0.9622, 0.3513, 0.7771], ["O", 0.0568, 0.5052, 0.8347], ["La", 0.3438, 0.8034, 0.9334], ["La", 0.5916, 0.7129, 0.732], ["O", 0.7103, 0.0785, 0.8079], ["O", 0.0978, 0.8934, 0.8837], ["O", 0.7217, 0.8007, 0.8885], ["La", 0.3652, 0.4394, 0.9311], ["O", 0.241, 0.6385, 0.7645], ["O", 0.2224, 0.3349, 0.8319], ["La", 0.7121, 0.0129, 0.8757], ["O", 0.9132, 0.4792, 0.6932], ["O", 0.3576, 0.1947, 0.9603], ["Be", 0.0213, 0.8427, 0.6332], ["O", 0.1612, 0.4006, 0.8991], ["La", 0.954, 0.1945, 0.8138], ["La", 0.1075, 0.1744, 0.8734], ["O", 0.3043, 0.2395, 0.9032], ["O", 0.327, 0.8484, 0.8202], ["O", 0.8888, 0.0983, 0.6854], ["O", 0.2208, 0.1476, 0.6748], ["O", 0.6264, 0.816, 0.6235], ["O", 0.5121, 0.0708, 0.681], ["La", 0.9034, 0.8942, 0.6953], ["O", 0.4751, 0.5109, 0.6225], ["O", 0.999, 0.4903, 0.959], ["O", 0.3309, 0.1268, 0.6201]]}, "structure_after_r2scan": {"lattice_angstrom": [[9.567, 5.524, 0.0], [-9.567, 5.524, 0.0], [0.0, 0.0, 48.043]], "sites_fractional": [["Ga", 0.0103, 0.4998, 0.5836], ["Ga", 0.1616, 0.8316, 0.5825], ["Ga", 0.9976, 0.9956, 0.5831], ["Ga", 0.1665, 0.3318, 0.5827], ["Ga", 0.3372, 0.6725, 0.5729], ["Ga", 0.3316, 0.1641, 0.583], ["Ga", 0.5012, 0.5008, 0.5864], ["Ga", 0.6662, 0.8328, 0.5865], ["Ga", 0.4966, 0.9983, 0.5841], ["Ga", 0.6699, 0.3351, 0.5863], ["Ga", 0.8372, 0.6697, 0.5852], ["Ga", 0.8333, 0.1645, 0.5866], ["N", 0.1681, 0.6699, 0.5687], ["N", 0.3312, 0.997, 0.5692], ["N", 0.1659, 0.1654, 0.5702], ["N", 0.3357, 0.502, 0.5701], ["N", 0.5054, 0.8381, 0.5694], ["N", 0.5016, 0.3348, 0.5719], ["N", 0.6679, 0.6662, 0.572], ["N", 0.8307, 0.9978, 0.5711], ["N", 0.666, 0.1664, 0.5722], ["N", 0.8396, 0.5016, 0.5721], ["N", 0.9981, 0.8311, 0.5691], ["N", 0.9988, 0.3299, 0.5703], ["Ga", 0.1638, 0.6672, 0.5283], ["Ga", 0.3333, 0.9997, 0.5296], ["Ga", 0.1663, 0.1655, 0.5299], ["Ga", 0.3341, 0.4971, 0.529], ["Ga", 0.5049, 0.8379, 0.5288], ["Ga", 0.501, 0.3338, 0.5309], ["Ga", 0.6672, 0.667, 0.5312], ["Ga", 0.8329, 0.0001, 0.5308], ["Ga", 0.6674, 0.1675, 0.5312], ["Ga", 0.8336, 0.5004, 0.531], ["Ga", 0.9989, 0.8329, 0.5295], ["Ga", 0.9987, 0.3319, 0.5302], ["N", 0.0, 0.5, 0.5166], ["N", 0.1667, 0.8333, 0.5166], ["N", 0.0, 0.0, 0.5166], ["N", 0.1667, 0.3333, 0.5166], ["N", 0.3333, 0.6667, 0.5166], ["N", 0.3333, 0.1667, 0.5166], ["N", 0.5, 0.5, 0.5166], ["N", 0.6667, 0.8333, 0.5166], ["N", 0.5, 0.0, 0.5166], ["N", 0.6667, 0.3333, 0.5166], ["N", 0.8333, 0.6667, 0.5166], ["N", 0.8333, 0.1667, 0.5166], ["Ga", 0.0, 0.5, 0.4759], ["Ga", 0.1667, 0.8333, 0.4759], ["Ga", 0.0, 0.0, 0.4759], ["Ga", 0.1667, 0.3333, 0.4759], ["Ga", 0.3333, 0.6667, 0.4759], ["Ga", 0.3333, 0.1667, 0.4759], ["Ga", 0.5, 0.5, 0.4759], ["Ga", 0.6667, 0.8333, 0.4759], ["Ga", 0.5, 0.0, 0.4759], ["Ga", 0.6667, 0.3333, 0.4759], ["Ga", 0.8333, 0.6667, 0.4759], ["Ga", 0.8333, 0.1667, 0.4759], ["N", 0.1667, 0.6667, 0.4626], ["N", 0.3333, 1.0, 0.4626], ["N", 0.1667, 0.1667, 0.4626], ["N", 0.3333, 0.5, 0.4626], ["N", 0.5, 0.8333, 0.4626], ["N", 0.5, 0.3333, 0.4626], ["N", 0.6667, 0.6667, 0.4626], ["N", 0.8333, 1.0, 0.4626], ["N", 0.6667, 0.1667, 0.4626], ["N", 0.8333, 0.5, 0.4626], ["N", 0.0, 0.8333, 0.4626], ["N", 1.0, 0.3333, 0.4626], ["Ga", 0.1667, 0.6667, 0.4218], ["Ga", 0.3333, 1.0, 0.4218], ["Ga", 0.1667, 0.1667, 0.4218], ["Ga", 0.3333, 0.5, 0.4218], ["Ga", 0.5, 0.8333, 0.4218], ["Ga", 0.5, 0.3333, 0.4218], ["Ga", 0.6667, 0.6667, 0.4218], ["Ga", 0.8333, 1.0, 0.4218], ["Ga", 0.6667, 0.1667, 0.4218], ["Ga", 0.8333, 0.5, 0.4218], ["Ga", 0.0, 0.8333, 0.4218], ["Ga", 1.0, 0.3333, 0.4218], ["N", 0.0, 0.5, 0.4085], ["N", 0.1667, 0.8333, 0.4085], ["N", 0.0, 0.0, 0.4085], ["N", 0.1667, 0.3333, 0.4085], ["N", 0.3333, 0.6667, 0.4085], ["N", 0.3333, 0.1667, 0.4085], ["N", 0.5, 0.5, 0.4085], ["N", 0.6667, 0.8333, 0.4085], ["N", 0.5, 0.0, 0.4085], ["N", 0.6667, 0.3333, 0.4085], ["N", 0.8333, 0.6667, 0.4085], ["N", 0.8333, 0.1667, 0.4085], ["Ga", 0.0, 0.5, 0.3678], ["Ga", 0.1667, 0.8333, 0.3678], ["Ga", 0.0, 0.0, 0.3678], ["Ga", 0.1667, 0.3333, 0.3678], ["Ga", 0.3333, 0.6667, 0.3678], ["Ga", 0.3333, 0.1667, 0.3678], ["Ga", 0.5, 0.5, 0.3678], ["Ga", 0.6667, 0.8333, 0.3678], ["Ga", 0.5, 0.0, 0.3678], ["Ga", 0.6667, 0.3333, 0.3678], ["Ga", 0.8333, 0.6667, 0.3678], ["Ga", 0.8333, 0.1667, 0.3678], ["N", 0.1667, 0.6667, 0.3545], ["N", 0.3333, 1.0, 0.3545], ["N", 0.1667, 0.1667, 0.3545], ["N", 0.3333, 0.5, 0.3545], ["N", 0.5, 0.8333, 0.3545], ["N", 0.5, 0.3333, 0.3545], ["N", 0.6667, 0.6667, 0.3545], ["N", 0.8333, 1.0, 0.3545], ["N", 0.6667, 0.1667, 0.3545], ["N", 0.8333, 0.5, 0.3545], ["N", 0.0, 0.8333, 0.3545], ["N", 1.0, 0.3333, 0.3545], ["H", 0.3333, 1.0, 0.3332], ["H", 0.1667, 0.1667, 0.3332], ["H", 0.3333, 0.5, 0.3332], ["H", 0.5, 0.8333, 0.3332], ["H", 0.6667, 0.6667, 0.3332], ["H", 0.6667, 0.1667, 0.3332], ["H", 0.8333, 0.5, 0.3332], ["H", 0.0, 0.8333, 0.3332], ["H", 1.0, 0.3333, 0.3332], ["Ga", 0.0007, 0.4994, 0.997], ["Ga", 0.166, 0.8314, 0.9976], ["Ga", 0.0007, 0.997, 0.0002], ["Ga", 0.1619, 0.3267, 0.9983], ["Ga", 0.3381, 0.6619, 0.9976], ["Ga", 0.3351, 0.1698, 0.998], ["Ga", 0.4979, 0.4975, 0.0076], ["Ga", 0.6641, 0.8339, 0.0083], ["Ga", 0.4976, 0.0047, 0.0012], ["Ga", 0.6709, 0.3362, 0.0001], ["Ga", 0.8308, 0.6731, 0.9986], ["Ga", 0.8257, 0.1587, 0.0003], ["N", 0.1713, 0.6649, 0.0114], ["N", 0.3298, 0.001, 0.013], ["N", 0.1671, 0.1655, 0.0132], ["N", 0.3291, 0.4948, 0.0137], ["N", 0.4968, 0.8339, 0.0138], ["N", 0.5018, 0.333, 0.0141], ["N", 0.6633, 0.6662, 0.0152], ["N", 0.834, 0.9976, 0.0149], ["N", 0.6662, 0.1678, 0.0144], ["N", 0.8369, 0.5073, 0.0125], ["N", 0.0004, 0.8303, 0.0133], ["N", 0.995, 0.3285, 0.0121], ["Ga", 0.1666, 0.6665, 0.0524], ["Ga", 0.3315, 0.9999, 0.0533], ["Ga", 0.1674, 0.167, 0.0533], ["Ga", 0.3302, 0.4992, 0.0544], ["Ga", 0.4969, 0.8333, 0.0547], ["Ga", 0.4999, 0.3305, 0.0547], ["Ga", 0.6683, 0.6663, 0.056], ["Ga", 0.8361, 0.0023, 0.0552], ["Ga", 0.6669, 0.1671, 0.0542], ["Ga", 0.8349, 0.5015, 0.0529], ["Ga", 0.0008, 0.8328, 0.0534], ["Ga", 0.9994, 0.3334, 0.0529], ["N", 0.0, 0.5, 0.0674], ["N", 0.1667, 0.8333, 0.0674], ["N", 0.0, 0.0, 0.0674], ["N", 0.1667, 0.3333, 0.0674], ["N", 0.3333, 0.6667, 0.0674], ["N", 0.3333, 0.1667, 0.0674], ["N", 0.5, 0.5, 0.0674], ["N", 0.6667, 0.8333, 0.0674], ["N", 0.5, 0.0, 0.0674], ["N", 0.6667, 0.3333, 0.0674], ["N", 0.8333, 0.6667, 0.0674], ["N", 0.8333, 0.1667, 0.0674], ["Ga", 0.0, 0.5, 0.1081], ["Ga", 0.1667, 0.8333, 0.1081], ["Ga", 0.0, 0.0, 0.1081], ["Ga", 0.1667, 0.3333, 0.1081], ["Ga", 0.3333, 0.6667, 0.1081], ["Ga", 0.3333, 0.1667, 0.1081], ["Ga", 0.5, 0.5, 0.1081], ["Ga", 0.6667, 0.8333, 0.1081], ["Ga", 0.5, 0.0, 0.1081], ["Ga", 0.6667, 0.3333, 0.1081], ["Ga", 0.8333, 0.6667, 0.1081], ["Ga", 0.8333, 0.1667, 0.1081], ["N", 0.1667, 0.6667, 0.1214], ["N", 0.3333, 1.0, 0.1214], ["N", 0.1667, 0.1667, 0.1214], ["N", 0.3333, 0.5, 0.1214], ["N", 0.5, 0.8333, 0.1214], ["N", 0.5, 0.3333, 0.1214], ["N", 0.6667, 0.6667, 0.1214], ["N", 0.8333, 1.0, 0.1214], ["N", 0.6667, 0.1667, 0.1214], ["N", 0.8333, 0.5, 0.1214], ["N", 0.0, 0.8333, 0.1214], ["N", 1.0, 0.3333, 0.1214], ["Ga", 0.1667, 0.6667, 0.1622], ["Ga", 0.3333, 1.0, 0.1622], ["Ga", 0.1667, 0.1667, 0.1622], ["Ga", 0.3333, 0.5, 0.1622], ["Ga", 0.5, 0.8333, 0.1622], ["Ga", 0.5, 0.3333, 0.1622], ["Ga", 0.6667, 0.6667, 0.1622], ["Ga", 0.8333, 1.0, 0.1622], ["Ga", 0.6667, 0.1667, 0.1622], ["Ga", 0.8333, 0.5, 0.1622], ["Ga", 0.0, 0.8333, 0.1622], ["Ga", 1.0, 0.3333, 0.1622], ["N", 0.0, 0.5, 0.1755], ["N", 0.1667, 0.8333, 0.1755], ["N", 0.0, 0.0, 0.1755], ["N", 0.1667, 0.3333, 0.1755], ["N", 0.3333, 0.6667, 0.1755], ["N", 0.3333, 0.1667, 0.1755], ["N", 0.5, 0.5, 0.1755], ["N", 0.6667, 0.8333, 0.1755], ["N", 0.5, 0.0, 0.1755], ["N", 0.6667, 0.3333, 0.1755], ["N", 0.8333, 0.6667, 0.1755], ["N", 0.8333, 0.1667, 0.1755], ["Ga", 0.0, 0.5, 0.2162], ["Ga", 0.1667, 0.8333, 0.2162], ["Ga", 0.0, 0.0, 0.2162], ["Ga", 0.1667, 0.3333, 0.2162], ["Ga", 0.3333, 0.6667, 0.2162], ["Ga", 0.3333, 0.1667, 0.2162], ["Ga", 0.5, 0.5, 0.2162], ["Ga", 0.6667, 0.8333, 0.2162], ["Ga", 0.5, 0.0, 0.2162], ["Ga", 0.6667, 0.3333, 0.2162], ["Ga", 0.8333, 0.6667, 0.2162], ["Ga", 0.8333, 0.1667, 0.2162], ["N", 0.1667, 0.6667, 0.2296], ["N", 0.3333, 1.0, 0.2296], ["N", 0.1667, 0.1667, 0.2296], ["N", 0.3333, 0.5, 0.2296], ["N", 0.5, 0.8333, 0.2296], ["N", 0.5, 0.3333, 0.2296], ["N", 0.6667, 0.6667, 0.2296], ["N", 0.8333, 1.0, 0.2296], ["N", 0.6667, 0.1667, 0.2296], ["N", 0.8333, 0.5, 0.2296], ["N", 0.0, 0.8333, 0.2296], ["N", 1.0, 0.3333, 0.2296], ["H", 0.3333, 1.0, 0.2508], ["H", 0.1667, 0.1667, 0.2508], ["H", 0.3333, 0.5, 0.2508], ["H", 0.5, 0.8333, 0.2508], ["H", 0.6667, 0.6667, 0.2508], ["H", 0.6667, 0.1667, 0.2508], ["H", 0.8333, 0.5, 0.2508], ["H", 0.0, 0.8333, 0.2508], ["H", 1.0, 0.3333, 0.2508], ["O", 0.1609, 0.8501, 0.6211], ["La", 0.6485, 0.0071, 0.6552], ["O", 0.5945, 0.4407, 0.9133], ["O", 0.3279, 0.1796, 0.8424], ["O", 0.5629, 0.1463, 0.8682], ["O", 0.393, 0.3326, 0.7974], ["O", 0.7999, 0.9518, 0.7447], ["O", 0.6762, 0.4183, 0.84], ["O", 0.7595, 0.2701, 0.7363], ["O", 0.4432, 0.5848, 0.8891], ["O", 0.6119, 0.6362, 0.8458], ["O", 0.5044, 0.0074, 0.9634], ["O", 0.9173, 0.6319, 0.8889], ["La", 0.5408, 0.2115, 0.9258], ["La", 0.0371, 0.6298, 0.795], ["La", 0.5018, 0.8522, 0.8056], ["O", 0.1983, 0.7299, 0.8886], ["O", 0.4394, 0.4801, 0.7432], ["La", 0.5042, 0.4144, 0.87], ["O", 0.0197, 0.8554, 0.6671], ["O", 0.1746, 0.8375, 0.9595], ["La", 0.2492, 0.5705, 0.8635], ["O", 0.9622, 0.0731, 0.9114], ["O", 0.1853, 0.3496, 0.6202], ["La", 0.6632, 0.669, 0.6553], ["La", 0.6342, 0.5492, 0.7996], ["La", 0.0463, 0.1651, 0.6481], ["La", 0.9002, 0.522, 0.6464], ["La", 0.2287, 0.9755, 0.6943], ["O", 0.4922, 0.8009, 0.8554], ["O", 0.3919, 0.1767, 0.7242], ["La", 0.3209, 0.9765, 0.8649], ["Be", 0.2817, 0.9307, 0.7954], ["O", 0.0658, 0.1682, 0.7778], ["Be", 0.3043, 0.2799, 0.8239], ["O", 0.7993, 0.3313, 0.9115], ["O", 0.1441, 0.9025, 0.7834], ["La", 0.2756, 0.4629, 0.7766], ["O", 0.9382, 0.5637, 0.7501], ["La", 0.3, 0.572, 0.6365], ["O", 0.4907, 0.8719, 0.7527], ["La", 0.8605, 0.7859, 0.8559], ["O", 0.7845, 0.6892, 0.9626], ["Be", 0.6403, 0.0318, 0.9505], ["O", 0.7416, 0.6811, 0.7602], ["O", 0.4155, 0.0502, 0.7813], ["La", 0.9314, 0.1975, 0.7393], ["La", 0.7844, 0.8845, 0.9334], ["O", 0.7865, 0.099, 0.9635], ["La", 0.5709, 0.2106, 0.8154], ["O", 0.9093, 0.2284, 0.8644], ["La", 0.1672, 0.0334, 0.9332], ["La", 0.8533, 0.4122, 0.866], ["O", 0.0857, 0.9963, 0.7294], ["La", 0.2677, 0.1411, 0.7638], ["O", 0.4906, 0.6558, 0.7889], ["O", 0.6742, 0.3417, 0.9631], ["O", 0.9844, 0.9845, 0.9632], ["O", 0.7432, 0.686, 0.7033], ["Be", 0.5636, 0.7112, 0.8697], ["O", 0.3898, 0.6587, 0.9613], ["O", 0.0716, 0.5296, 0.6201], ["O", 0.8662, 0.6955, 0.6235], ["La", 0.7315, 0.5009, 0.726], ["La", 0.9716, 0.2905, 0.9318], ["O", 0.6262, 0.8285, 0.6827], ["Be", 0.313, 0.9768, 0.6225], ["O", 0.1506, 0.3887, 0.7324], ["O", 0.2471, 0.5221, 0.6785], ["O", 0.4483, 0.9657, 0.6214], ["O", 0.693, 0.3748, 0.779], ["La", 0.5367, 0.0819, 0.7307], ["O", 0.5408, 0.4493, 0.6804], ["La", 0.4877, 0.2614, 0.654], ["O", 0.1649, 0.3305, 0.9607], ["La", 0.9303, 0.8907, 0.7776], ["O", 0.8807, 0.708, 0.8116], ["O", 0.9968, 0.9754, 0.6207], ["O", 0.9378, 0.0039, 0.8351], ["O", 0.6221, 0.97, 0.9217], ["La", 0.1024, 0.5713, 0.7184], ["Be", 0.0696, 0.7509, 0.8884], ["La", 0.8297, 0.5377, 0.9358], ["O", 0.3504, 0.9986, 0.9129], ["O", 0.2748, 0.8198, 0.7209], ["Be", 0.8136, 0.3608, 0.7644], ["O", 0.6872, 0.3568, 0.6245], ["Be", 0.3315, 0.788, 0.7477], ["O", 0.8398, 0.1568, 0.6243], ["La", 0.3223, 0.3741, 0.7035], ["O", 0.9318, 0.3455, 0.7792], ["O", 0.0463, 0.5045, 0.834], ["La", 0.3356, 0.8049, 0.933], ["La", 0.588, 0.7316, 0.7362], ["O", 0.6898, 0.0795, 0.819], ["O", 0.0899, 0.902, 0.8833], ["O", 0.7112, 0.8194, 0.8867], ["La", 0.3562, 0.4406, 0.9303], ["O", 0.2359, 0.6555, 0.765], ["O", 0.2214, 0.3508, 0.8347], ["La", 0.691, 0.0238, 0.8727], ["O", 0.9047, 0.5166, 0.6915], ["O", 0.3531, 0.1985, 0.9606], ["Be", 0.0164, 0.851, 0.6342], ["O", 0.1604, 0.4076, 0.9009], ["La", 0.9497, 0.2181, 0.816], ["La", 0.1032, 0.1693, 0.8724], ["O", 0.3017, 0.2401, 0.9027], ["O", 0.2926, 0.8475, 0.8198], ["O", 0.8927, 0.1201, 0.6859], ["O", 0.2422, 0.1819, 0.6737], ["O", 0.6258, 0.8199, 0.6236], ["O", 0.5048, 0.0824, 0.6804], ["La", 0.8922, 0.9159, 0.7005], ["O", 0.4842, 0.5084, 0.6242], ["O", 0.9929, 0.4898, 0.9593], ["O", 0.3297, 0.1249, 0.62]]}, "definitions": "The barrier for holes is the channel's valence edge less the insulator's, and that for electrons is the insulator's conduction edge less the channel's. By our own rule, the glass's valence edge passes over one filled level for every 20 anions, which in oxides usually puts it 0.2 to 0.7 eV under the highest, and with nitrogen can put it further. Its conduction edge passes over up to as many empty levels that are spread over fewer than ten atoms.", "run_times": ["r²SCAN and HSE06 on the channel's crystal (4 atoms): 11 s on 16 vCPUs (Intel Xeon).", "melt, quench and vibrations of the glass with PET-MAD, 6 runs (96 atoms): 1,559 to 2,398 s each on 4 vCPUs (AMD EPYC).", "r²SCAN relaxation of the glass in the DFT code, 6 runs (96 atoms): 263 to 1,312 s each on 16 vCPUs (Intel Xeon).", "levels of the glass in the DFT code, once with HSE06 and twice with dielectric-dependent PBE0, 6 runs (96 atoms): 370 to 572 s each on 16 vCPUs (Intel Xeon).", "melt and quench of the insulator on the channel with PET-MAD, 10 runs (285 atoms): 829 to 1,765 s each on 16 vCPUs (AMD EPYC, Intel Xeon).", "r²SCAN relaxation of the stack in the DFT code, 10 runs (375 atoms): 429 to 1,520 s each on 16 vCPUs (Intel Xeon)."]}